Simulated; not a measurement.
{"formula": "Sr2YCu2MnO7", "space_group": "Ima2", "property": "relaxed structure and formation energy", "method": {"name": "r²SCAN+U (U = 3 eV on Cu and 1.7 eV on Mn)", "program": "dft", "known_error": "On oxides, oxysalts and halides of mono- and divalent Cu in our tests, each left out of the fit of its elements' energies, it missed measured formation enthalpies by 0.02 eV per atom on average. Its competing phases and elements may have used any of our builds. Put on one zero, their energies agreed within 0.13 meV per atom in nine of ten, but about one magnetic run in fifty ended in another state."}, "notes": ["A learned potential took the relaxation's first steps, and DFT finished it. No distortion of lower symmetry was looked for, except any that an order of spins or orbitals brings, so the crystal may be unstable against one.", "The hull is built from a list of measured and predicted phases of these elements, in the same method. Most of those were relaxed by a learned potential and then loosely by DFT, which in a few left the potential's cell as it was.", "The energies of the metals with a U, and of O₂, F₂ and Cl₂, each have a shift that is fitted to measured formation enthalpies.", "A label such as O1 counts that element's sites, in the structure's order.", "In our tests on ten oxides and oxychlorides of divalent Cu, the gap in r²SCAN with a U missed measured ones by 0.4 eV on average, and was from 1.0 too narrow to 0.4 too wide.", "r²SCAN+U can choose the wrong magnetic order, or give one to a crystal that really has none.", "Where Cu is beyond divalent, the gap and the moments can be false: r²SCAN with a U gave both to LaCuO₃, whose films are paramagnetic metals (Wang et al., arXiv:2504.07369, 2025)."], "caution": "Some of these results are doubtful; see the notes after them.", "values": {"formation_energy_eV_per_atom": -2.362, "energy_above_hull_meV_per_atom": 74, "band_gap_eV": 1.03, "gap_is_direct": false, "least_direct_gap_eV": 1.06, "density_g_per_cm3": 5.49, "volume_Å3_per_atom": 12.99, "magnetic_order": "ferrimagnetic", "kind_of_order_is_decided_in_this_method": true, "net_moment_μB_per_formula_unit": 4.0, "dimensions_of_bonding": 3, "is_polar": true, "nearest_neighbours_Å": {"Mn–O": 1.86, "Cu–O": 1.92, "Y–O": 2.38, "Sr–O": 2.47}, "neighbours": {"Sr": "9 O at 2.47 to 2.83 Å", "Y": "8 O (4 at 2.38 and 4 at 2.41 Å) [YO₈ cube]", "Cu": "5 O (4 at 1.92 and 1 at 2.33 Å) [CuO₅ square pyramid]", "Mn": "4 O (2 at 1.86, 1 at 1.91 and 1 at 2.00 Å) [MnO₄, with angles of 98, 99, 109 and 150°]", "O1": "2 Mn at 1.91 and 2.00 Å (118° apart) and 2 Sr at 2.47 Å", "O2 and O3": "2 Cu at 1.92 Å (167° apart), 2 Y at 2.38 to 2.41 Å and 2 Sr at 2.73 to 2.80 Å", "O4": "1 Mn at 1.86 Å, 1 Cu at 2.33 Å (Mn–O–Cu 164°) and 4 Sr at 2.68 to 2.83 Å"}, "shortest_distances_of_other_pairs_Å": {"Y–Cu": 3.17, "Sr–Cu": 3.21, "Cu–Cu": 3.33, "Sr–Mn": 3.35, "Mn–Mn": 3.35, "Sr–Y": 3.45, "Sr–Sr": 3.77, "Y–Y": 3.82}, "lowest_mixture_of_other_formulas": [{"formula": "Sr4CuMn2O9", "space_group": "P1", "share_of_atoms": 0.615, "formation_energy_eV_per_atom": -2.513, "structure_is_from": "the Materials Project"}, {"formula": "Y2O3", "space_group": "Ia-3", "share_of_atoms": 0.192, "formation_energy_eV_per_atom": -3.96, "structure_is_from": "the Materials Project"}, {"formula": "Cu2O", "space_group": "Pn-3m", "share_of_atoms": 0.115, "formation_energy_eV_per_atom": -0.575, "structure_is_from": "the Materials Project"}, {"formula": "CuO", "space_group": "C2/c", "share_of_atoms": 0.077, "formation_energy_eV_per_atom": -0.813, "structure_is_from": "the Materials Project"}], "energy_above_that_mixture_meV_per_atom": 74}, "structure": {"cell": {"a": 23.177, "b": 5.398, "c": 5.399}, "sites": [["Sr", "8c", 0.1489, 0.0068, 0], ["Y", "4a", 0, 0, 0.0026], ["Cu", "8c", 0.0719, 0.5007, 0.0023], ["Mn", "4b", 0.25, 0.5668, 0.0448], ["O", "4b", 0.25, 0.5936, 0.3975], ["O", "8c", 0.0624, 0.2469, 0.7556], ["O", "8c", 0.0623, 0.7474, 0.7497], ["O", "8c", 0.1723, 0.007, 0.4962]], "relaxed_in": "r²SCAN+U (U = 3 eV on Cu and 1.7 eV on Mn)", "before_relaxation": {"source": "a calculated one from the Materials Project", "space_group": "Ima2", "cell": {"a": 23.543, "b": 5.44, "c": 5.438}, "sites": [["Sr", "8c", 0.1494, 0.0075, 0], ["Y", "4a", 0, 0, 0.0029], ["Cu", "8c", 0.0704, 0.5007, 0.0027], ["Mn", "4b", 0.25, 0.5656, 0.0441], ["O", "4b", 0.25, 0.5899, 0.4022], ["O", "8c", 0.0623, 0.2427, 0.7602], ["O", "8c", 0.0624, 0.7428, 0.7454], ["O", "8c", 0.1724, 0.0095, 0.4954]]}}, "notes_on_the_results": {"notes": ["Through its 9 O, Sr shares faces with 4 Sr, 1 Y and 4 Cu, edges with 2 Mn, and corners with 5 Sr, 4 Y and 2 Mn. Through its 8 O, Y shares faces with 2 Sr, edges with 4 Y and 8 Cu, and corners with 8 Sr. Through its 5 O, Cu shares faces with 4 Sr, edges with 4 Y, and corners with 4 Cu (Cu–O–Cu 167°) and 1 Mn. Through its 4 O, Mn shares edges with 4 Sr, and corners with 4 Sr, 2 Cu and 2 Mn (Mn–O–Mn 118°).", "The formation energy is relative to fcc Sr (ferromagnetic in r²SCAN, unlike the real metal; the moments lower that metal by about 8 meV per Sr atom), hcp Y (ferromagnetic in r²SCAN, unlike the real metal; the moments lower that metal by about 40 meV per Y atom), Cu's fitted energy, Mn's fitted energy and O₂'s fitted energy.", "No other structure of this formula was found to lie lower.", "Occupations of the d shells' natural orbitals, out of 1 for each spin, with U = 3 eV on Cu and 1.7 eV on Mn: Cu, majority 1.00 × 3, 0.98, 0.97 and minority 1.00 × 3, 0.97, 0.42; Mn, majority 1.00, 0.99 × 2, 0.97, 0.50 and minority 0.23, 0.14, 0.12 × 2, 0.06.", "The electrons with a U may settle in several states, and this is the lowest that a search found in this cell.", "The band gap is indirect, from a point near k = (0.33, 0.27, 0) to Γ. Both edges of the gap belong to the majority spin. The least direct gap within one spin lies at Γ. Here k is in the reciprocal axes of the conventional cell."]}, "run_times": {"relaxation_and_ground_state": ["The learned potential PET-OMat, first guess at the structure, which DFT may not use (26 atoms): 9 s on 4 vCPUs (AMD EPYC).", "r²SCAN+U single point (26 atoms, 25 k-points, spin-polarised): 27 s on 4 vCPUs (AMD EPYC 9R45).", "r²SCAN+U single point, 5 runs (spin-polarised): from 4 s (26 atoms, 25 k-points) to 6 s (26 atoms, 243 k-points) on one H100 GPU, summing to 26 s.", "r²SCAN+U single point, 2 runs (spin-polarised, light settings): 27 s (26 atoms, 72 k-points) and 68 s (52 atoms, 36 k-points) on 16 vCPUs (AMD EPYC).", "r²SCAN+U search for the lowest filling of the orbitals, 2 runs (26 atoms, 9 k-points, spin-polarised, light settings): 38 s to 5.1 min each on 4 vCPUs.", "r²SCAN+U relaxation (26 atoms, 147 k-points, spin-polarised, 7 steps): 9 s on one H100 GPU.", "r²SCAN+U single point, 20 runs (spin-polarised): from 21 s (26 atoms, 72 k-points, light settings) to 62 s (26 atoms, 135 k-points) on 16 vCPUs (AMD EPYC), summing to 13 min.", "r²SCAN+U single point, 2 runs (26 atoms, 24 k-points, spin-polarised, light settings): 26 to 31 s each on 4 vCPUs (AMD EPYC).", "r²SCAN+U relaxation, 2 runs (26 atoms, 25 k-points, spin-polarised): 34 s (7 steps) and 45 s (6 steps) on 16 vCPUs (AMD EPYC).", "r²SCAN+U single point with band energies, 2 runs (26 atoms, 135 k-points, spin-polarised): 82 s (bands at 37 k-points) and 92 s (bands at 83 k-points) on 16 vCPUs (AMD EPYC).", "Together these used 5.4 vCPU-hours and 35 s of an H100."]}}